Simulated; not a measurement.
{"formula": "PtTe", "space_group": "R-3m", "property": "relaxed structure and ground state", "method": {"name": "RPBE", "program": "dft", "in_general": "The crystal is relaxed with density functional theory in a plane-wave PAW code, using RPBE, a GGA functional, with spin. DFT starts from a learned potential's guess (PET-MAD or PET-OMat) where that lies near the starting structure, and from the starting structure too where the guess goes far. A few collinear magnetic orders are tried wherever a moment survives, and the relaxation keeps the starting symmetry unless such an order lowers it. All this is at 0 K, for perfectly ordered crystals, without zero-point energy, spin–orbit coupling, a Hubbard U or long-range dispersion forces."}, "values": {"volume_Å3_per_atom": 25.22, "density_g_per_cm3": 10.62, "formation_energy_eV_per_atom": -0.318, "band_gap_eV": 0.0, "magnetic_order": "none"}, "structure": {"cell": {"a": 4.041, "c": 21.404}, "sites": [["Pt", "6c", 0, 0, 0.1316], ["Te", "6c", 0, 0, 0.4073]], "relaxed_in": "RPBE", "starting_structure": "a measured one from the Crystallography Open Database", "before_relaxation": {"space_group": "R-3m", "cell": {"a": 3.963, "c": 19.98}, "sites": [["Pt", "6c", 0, 0, 0.13], ["Te", "6c", 0, 0, 0.402]]}}, "measured": ["Measured at an unlisted temperature: a = 3.963 Å and c = 19.980 Å (Zeitschrift für Kristallographie 193, 217, 1990; COD 8104022). The relaxed volume is 11.4% larger. In the measured cell, the relaxed fractional coordinates put every atom within 0.11 Å of its measured place."], "notes_on_the_results": {"notes": ["Relaxed PtTe: space group R-3m, 4 atoms in the primitive cell, 25.22 Å³ per atom, 10.62 g/cm³", "Neighbours: Pt has 3 Te at 2.64 Å and 3 Pt at 2.77 Å. Te has 3 Pt at 2.64 Å.", "The strongest bonds, judged by their lengths, form layers, and the shortest contact between those is Te–Te at 3.93 Å.", "Formation energy: −0.318 eV per atom, from fcc Pt (space group Fm-3m) and trigonal Te (space group P3_121).", "Magnetism: no moments. No lower state came from starting with parallel spins.", "Band gap (RPBE): none, so it is a metal. The density of states at the Fermi level, averaged over about 0.1 eV, is 0.50 per eV per atom."]}, "run_times": {"this_calculation": ["RPBE single point, 4 runs (4 atoms): from 3 s (108 k-points, spin-polarised) to 7 s (392 k-points, spin-polarised, light settings) on 4 vCPUs (AMD EPYC), summing to 21 s.", "RPBE relaxation (4 atoms, 500 k-points, 8 steps): 9 s on 4 vCPUs (AMD EPYC).", "RPBE relaxation (4 atoms, 2,646 k-points, 6 steps): 8 s on 16 vCPUs (AMD EPYC).", "RPBE single point with band energies (4 atoms, 500 k-points, bands at 213 k-points): 8 s on 4 vCPUs (AMD EPYC).", "Together these used 4.7 vCPU-minutes."]}}